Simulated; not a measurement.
{"formula": "Ba2GaSnSe5", "space_group": "Cmc2_1", "property": "plasma frequency and Fermi velocity", "method": {"name": "r²SCAN+rVV10", "program": "The DFT code and BoltzTraP2 26.3.1", "known_error": "In our tests on 28 metals, its plasma frequencies missed the measured ones by 13% in the median and were mostly too high, most of all in the magnets Fe and FeSn, at 1.7 and 2.6 times the measured."}, "notes": ["BoltzTraP2 interpolated the bands from 564 irreducible k-points. The sums over the Fermi surface are at 300 K, without spin–orbit coupling. The plasma frequency is Drude's, unscreened. All electrons are taken to have one mean free path λ, which isn't calculated. Correlations that make electrons heavier are left out."], "values": {"plasma_frequency_eV": 1.57, "rms_fermi_velocity_1e5_m_per_s": 2.99, "resistivity_times_mean_free_path_1e-16_ohm_m2": 65.4, "lowest_plasma_frequency_eV": 1.0, "highest_plasma_frequency_eV": 1.96, "resistivity_times_mean_free_path_along_best_axis_1e-16_ohm_m2": 52.3, "resistivity_times_mean_free_path_along_worst_axis_1e-16_ohm_m2": 127}, "structure": {"cell": {"a": 4.261, "b": 19.027, "c": 12.768}, "sites": [["Ba", "4a", 0, 0.1145, 0], ["Ba", "4a", 0, 0.1244, 0.3754], ["Ga", "4a", 0, 0.4352, 0.2457], ["Sn", "4a", 0, 0.2153, 0.6609], ["Se", "4a", 0, 0.0483, 0.6437], ["Se", "4a", 0, 0.2862, 0.0185], ["Se", "4a", 0, 0.312, 0.3093], ["Se", "4a", 0, 0.3531, 0.6855], ["Se", "4a", 0, 0.4984, 0.4056]], "relaxed_in": "r²SCAN+rVV10", "starting_structure": "a calculated one from the Alexandria database"}, "ground_state": {"method": "r²SCAN+rVV10", "program": "dft", "energy_above_hull_meV_per_atom": 49, "magnetic_order": "none"}, "notes_on_the_results": {"notes": ["The plasma frequency is 1.96 eV along a, 1.59 along c and 1.00 along b, with a root mean square of 1.57. On their own k-mesh, these sums have 0.30 states per eV and atom at the Fermi level.", "The resistivity times λ is 52.3 × 10⁻¹⁶ Ω m² along a, 53.0 along c and 127 along b, with a harmonic mean of 65.4."]}, "run_times": {"this_property": ["r²SCAN+rVV10 single point with band energies, 7 runs (18 atoms, 80 k-points): from 23 s (bands at 34 k-points) to 2.4 min (bands at 320 k-points) on 16 vCPUs (AMD EPYC), summing to 12 min.", "BoltzTraP2, band interpolation and Boltzmann transport, 4 runs (18 atoms, 3 bands): from 3 s (34 irreducible k-points) to 4 s (564 irreducible k-points) on 4 vCPUs (AMD EPYC), summing to 13 s.", "Together these used 3.2 vCPU-hours."]}}